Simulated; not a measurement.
{"formula": "GeV3O9", "space_group": "Cc", "property": "spontaneous polarisation and its reversal", "method": {"name": "r²SCAN+U (U = 1 eV on V), by the Berry phase along a path from a relaxed non-polar structure, at 0 K", "program": "The DFT code, with our own scripts for that structure, the path, the branch and the barrier", "known_error": "The error of these figures isn't known, since our tests against measurement counted no such run."}, "notes": ["Of two far references that were found, DFT was given only the one that a learned potential, PET-OMat, chose after relaxing each itself. No value here is the potential's.", "The search can miss a real ferroelectric, as in our tests it did NaNO₂, which reverses by turning its groups.", "The remaining notes are on the crystal's structure and ground state.", "r²SCAN+U can choose the wrong magnetic order, or give one to a crystal that really has none.", "A U can give moments to a compound with one d electron that really has none, as it does the metal SrVO₃, and VO₂, whose ions really pair."], "caution": "Some of these results are doubtful; see the notes after them.", "structure": {"cell": {"a": 13.851, "b": 6.866, "c": 9.884, "beta": 126.35}, "sites": [["Ge", "4a", 0, 0.2456, 0], ["V", "4a", 0.1199, 0.4023, 0.8116], ["V", "4a", 0.2525, 0.0196, 0.7529], ["V", "4a", 0.3738, 0.3994, 0.6811], ["O", "4a", 0.0108, 0.3586, 0.8379], ["O", "4a", 0.0848, 0.4554, 0.1475], ["O", "4a", 0.144, 0.1157, 0.0877], ["O", "4a", 0.188, 0.1707, 0.8139], ["O", "4a", 0.2508, 0.499, 0.504], ["O", "4a", 0.3257, 0.1645, 0.6955], ["O", "4a", 0.3542, 0.1287, 0.4131], ["O", "4a", 0.4156, 0.4678, 0.3511], ["O", "4a", 0.4866, 0.3719, 0.661]], "relaxed_in": "r²SCAN+U (U = 1 eV on V)", "starting_structure": "a calculated one from the Alexandria database"}, "values": {"spontaneous_polarisation_μC_per_cm2": null, "switching_barrier_upper_bound_meV_per_atom": null, "polar_well_depth_upper_bound_meV_per_atom": null, "ideal_switching_field_upper_bound_MV_per_cm": null}, "ground_state": {"method": "r²SCAN+U", "program": "dft", "energy_above_hull_meV_per_atom": 56, "magnetic_order": "ferromagnetic", "kind_of_order_is_decided_in_this_method": false}, "notes_on_the_results": {"notes": ["This run failed a check, so its figures are only in these notes, as calculated, and aren't given as values. The route that was found is so long and so high that it says little of the crystal's own polarisation.", "The polarisation came out as 25.5 μC/cm², along [0.08 0 1]. The polarisation is the change from the reference, a non-polar structure halfway to the reversed crystal, on the one branch that the Berry phase follows over 18 points of a path from there to the crystal, which are interpolated and not relaxed. It is the charge that this route carries, and one that moves other atoms, or turns whole molecules, can give another size or the opposite sign.", "Relaxed with its symmetry held, the reference has space group C2/c, and came out 15.7 meV per atom below the crystal.", "With its own axes and origin, it has a = 13.752 Å, b = 6.904 Å, c = 9.955 Å and beta = 126.1°, with Ge at 4e (0, 0.4866, 0.25), V at 4c (0.25, 0.25, 0), V at 8f (0.1215, 0.1089, 0.1824), O at 4a (0, 0, 0), O at 8f (0.0697, 0.3374, 0.1884), O at 8f (0.1085, 0.3712, 0.9138), O at 8f (0.1624, 0.0259, 0.8463) and O at 8f (0.2363, 0.1315, 0.1684).", "From the reference to the crystal, the crystal's sites move along the polarisation by Ge +0.67, V1 +0.41, V2 −0.36, V3 +0.14, O1 −0.09, O2 +0.59, O3 −0.54, O4 +0.64, O5 +0.75, O6 −0.41, O7 −0.98, O8 +0.84 and O9 −0.80 Å, measured from the mean of the O atoms. The largest shift in any direction is 1.97 Å, of O.", "Barrier to reversal: at most 389 meV per atom, which is the rise out of the reference, since that lies lower. The crystal needs only 374 meV per atom, or less, to fall into it, over a hump at 34% of the way. The points between the two are interpolated and not relaxed, and another route could be easier.", "No switching field is given, since that needs a clear barrier, and a polarisation that is sizeable and grows steadily all along the path.", "The path has a gap at every point that was calculated, and the reference's is 1.52 eV.", "The search found only far references, which take a large shear, or a shift of over 1.2 Å for some atom or 0.56 Å as a root mean square. A real crystal may well not switch by so long a route.", "With a U this crystal's electrons have several states, which weren't searched again in the reference. That could therefore lie lower, so its energy, the well's depth and the field aren't given as values. Where a reference slides back into the crystal, it is relaxed again from a symmetric filling of the orbitals, which can leave it tens of meV per atom too high.", "A path with a barrier of over 300 meV per atom doesn't show that a field could reverse the crystal.", "The reference lies below the crystal, so the crystal is at best metastable.", "The remaining notes are on the crystal's structure and ground state.", "The magnetic order is undecided, since the lowest states are too close to rank with confidence."]}, "run_times": {"this_property": ["The learned potential PET-OMat, screening of polarisation-switching paths (26 atoms, 2 paths): 26 s on 4 vCPUs (AMD EPYC).", "r²SCAN+U relaxation, 2 runs (26 atoms, 60 k-points, spin-polarised): 40 s (2 steps) and 2.3 min (15 steps) on 16 vCPUs (AMD EPYC).", "r²SCAN+U single point (26 atoms, 108 k-points, spin-polarised): 38 s on 16 vCPUs (AMD EPYC).", "r²SCAN+U single point with band energies, 2 runs (26 atoms, 108 k-points, spin-polarised): 48 s (bands at 27 k-points) and 75 s (bands at 62 k-points) on 16 vCPUs (AMD EPYC).", "r²SCAN+U single point with Berry-phase polarisation, 20 runs (26 atoms, 4×4×4 k-mesh, spin-polarised): 93 s to 2.3 min each on 16 vCPUs (AMD EPYC), summing to 36 min.", "Together these used 11 vCPU-hours."]}}